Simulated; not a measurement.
{"formula": "CsGaBP2O8(OH)", "space_group": "P2_1/c", "property": "band gap", "method": {"name": "HSE06, without phonons or spin–orbit coupling, but for the values that name the coupling", "program": "dft"}, "notes": ["Coordinates of k are in the reciprocal axes of the conventional cell."], "values": {"band_gap_eV": 6.89, "gap_type": "indirect, but nearly direct", "valence_top_at": "zone-boundary point k = (0.5, 0, 0)", "conduction_bottom_at": "Γ", "least_direct_gap_eV": 6.91, "least_direct_gap_at": "Γ", "band_gap_with_spin_orbit_eV": 6.89}, "structure": {"cell": {"a": 9.361, "b": 8.685, "c": 9.655, "beta": 103.95}, "sites": [["Cs", "4e", 0.1947, 0.1147, 0.0552], ["Ga", "4e", 0.2, 0.6552, 0.9308], ["H", "4e", 0.399, 0.0546, 0.506], ["B", "4e", 0.3414, 0.0386, 0.6998], ["P", "4e", 0.0716, 0.5703, 0.2029], ["P", "4e", 0.4148, 0.7291, 0.719], ["O", "4e", 0.0739, 0.5118, 0.8069], ["O", "4e", 0.077, 0.6604, 0.0689], ["O", "4e", 0.0966, 0.6703, 0.3367], ["O", "4e", 0.1973, 0.0549, 0.7306], ["O", "4e", 0.3136, 0.0322, 0.5416], ["O", "4e", 0.343, 0.6305, 0.8132], ["O", "4e", 0.3439, 0.714, 0.5611], ["O", "4e", 0.421, 0.1788, 0.7552], ["O", "4e", 0.4233, 0.5985, 0.2661]], "relaxed_in": "r²SCAN", "starting_structure": "a measured one from the Crystallography Open Database"}, "ground_state": {"method": "r²SCAN", "program": "dft", "energy_above_hull_meV_per_atom": 0, "band_gap_eV": 5.71, "magnetic_order": "none"}, "notes_on_the_results": {"notes": ["Spin–orbit coupling doesn't change the gap in r²SCAN on this structure, and so is taken not to change HSE06's."], "on_the_method": {"known_error": "In our tests on 19 crystals other than halides to which it gave over 6 eV, HSE06 missed the measured gap, mostly an edge of absorption, by 0.65 eV on average, and was usually too narrow."}}, "run_times": {"this_property": ["HSE06 single point with band energies (60 atoms, 8 k-points, bands at 4 k-points): 35 s on 32 vCPUs (AMD EPYC).", "r²SCAN+SOC single point with band energies (60 atoms, 18 k-points, with a search for the band edges over many further k-points): 57 s on 16 vCPUs (AMD EPYC).", "Together these used 34 vCPU-minutes.", "Of these, the runs added for a study of the band edges with spin–orbit coupling (methods run: r²SCAN+SOC) used 15 vCPU-minutes.", "A calculation may also rest on runs that weren't added for it."]}}